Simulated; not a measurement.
{"formula": "EuF2", "space_group": "Fm-3m", "property": "relaxed structure and ground state", "method": {"name": "RPBE", "program": "dft", "in_general": "The crystal is relaxed with density functional theory in a plane-wave PAW code, using RPBE, a GGA functional, with spin. DFT starts from a learned potential's guess (PET-MAD or PET-OMat) where that lies near the starting structure, and from the starting structure too where the guess goes far. A few collinear magnetic orders are tried wherever a moment survives, and the relaxation keeps the starting symmetry unless such an order lowers it. All this is at 0 K, for perfectly ordered crystals, without zero-point energy, spin–orbit coupling, a Hubbard U or long-range dispersion forces.", "caveats": ["The ground state's runs didn't search the filling of the open d or f shell, so a state of lower energy, perhaps with a gap, may have been missed."]}, "notes": ["Eu's 4f electrons are in the valence. Functionals often place such levels poorly, and we haven't tested RPBE on them."], "caution": "Some of these results are doubtful; see the notes after them.", "values": {"volume_Å3_per_atom": 17.97, "density_g_per_cm3": 5.85, "formation_energy_eV_per_atom": -3.649, "band_gap_eV": 0.06, "least_direct_gap_eV": 0.14, "magnetic_order": "ferromagnetic", "net_spin_moment_μB_per_formula_unit": 7.0, "largest_atomic_spin_moment_μB": 6.8}, "structure": {"cell": {"a": 5.996}, "sites": [["Eu", "4a", 0, 0, 0], ["F", "8c", 0.25, 0.25, 0.25]], "relaxed_in": "RPBE", "starting_structure": "a measured one from the Crystallography Open Database", "before_relaxation": {"space_group": "Fm-3m", "cell": {"a": 5.796}, "sites": [["Eu", "4a", 0, 0, 0], ["F", "8c", 0.25, 0.25, 0.25]]}}, "measured": ["Measured at an unlisted temperature: a = 5.796 Å (Naturwissenschaften 26, 495, 1938; COD 1010395). Cells that old were often given in kX units, and so may be 0.2% too short. The relaxed volume is 10.7% larger."], "notes_on_the_results": {"notes": ["Relaxed EuF₂: space group Fm-3m, 3 atoms in the primitive cell, 17.97 Å³ per atom, 5.85 g/cm³", "Neighbours: Eu has 8 F at 2.60 Å [EuF₈ cube]. F has 4 Eu at 2.60 Å.", "Formation energy: −3.649 eV per atom, from hcp Eu (space group P6_3/mmc, ferromagnetic in RPBE; RPBE puts this form 24 meV per atom lower than bcc Eu) and F₂ molecules.", "Magnetism: undecided, since the lowest states are too close to rank with confidence. One has opposed spins and no net moment, and the results here are for another, which is ferromagnetic, with a net moment of 7.00 μB per formula unit (μ₀M = 1.513 T). The moments within atomic spheres, whose radii are about 0.4 of each atom's shortest bond and so grow with it, are Eu 6.80 μB.", "This is the lowest state found from four collinear starts. On the structure relaxed from parallel spins, rougher runs with fewer k-points give the states these energies in meV per Eu, by the share of Eu–Eu pairs that are opposed: parallel, 0; half at 4.24 Å and all at 6.00 Å, 0.0; 2/3 at 4.24 Å and 1/3 at 6.00 Å, +0.1; 2/3 at 4.24 Å and none at 6.00 Å, +0.1. With the full k-points, and relaxed only where that promised a gain, the best other state lies within 0.1 meV per Eu of it. The gap depends on the order: in RPBE and on the same k-points, the other state, with opposed spins and no net moment, has a gap of 0.24 eV.", "Band gap (RPBE): 0.06 eV, indirect, from X to Γ. Both edges belong to the majority spin. The least direct gap within one spin is 0.14 eV, at Γ."]}, "run_times": {"this_calculation": ["RPBE single point, 8 runs (spin-polarised): from 1 s (3 atoms, 432 k-points, light settings) to 30 s (6 atoms, 2,048 k-points) on 4 vCPUs (Intel Xeon), summing to 56 s.", "RPBE single point (12 atoms, 1,024 k-points, spin-polarised): 52 s on 16 vCPUs (Intel Xeon).", "RPBE relaxation, 2 runs (3 atoms, spin-polarised): 12 s (9×9×9 k-mesh, 7 steps) and 12 s (16×16×16 k-mesh, 2 steps) on 4 vCPUs (Intel Xeon).", "RPBE single point with band energies, 2 runs (3 atoms, 16×16×16 k-mesh, spin-polarised): 9 s (bands at 5 k-points) and 14 s (bands at 145 k-points) on 4 vCPUs (Intel Xeon).", "Together these used 21 vCPU-minutes."]}}